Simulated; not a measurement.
{"formula": "La3Zn4Sn4", "space_group": "C2/m", "property": "plasma frequency and Fermi velocity", "method": {"name": "r²SCAN", "program": "The DFT code and BoltzTraP2 26.3.1", "known_error": "In our tests on 28 metals, its plasma frequencies missed the measured ones by 13% in the median and were mostly too high, most of all in the magnets Fe and FeSn, at 1.7 and 2.6 times the measured."}, "notes": ["BoltzTraP2 interpolated the bands from 1124 irreducible k-points. The sums over the Fermi surface are at 300 K, without spin–orbit coupling. The plasma frequency is Drude's, unscreened. All electrons are taken to have one mean free path λ, which isn't calculated. Correlations that make electrons heavier are left out."], "values": {"plasma_frequency_eV": 2.46, "rms_fermi_velocity_1e5_m_per_s": 4.28, "resistivity_times_mean_free_path_1e-16_ohm_m2": 38.6, "lowest_plasma_frequency_eV": 2.3, "highest_plasma_frequency_eV": 2.72, "resistivity_times_mean_free_path_along_best_axis_1e-16_ohm_m2": 31.6, "resistivity_times_mean_free_path_along_worst_axis_1e-16_ohm_m2": 44.4}, "structure": {"cell": {"a": 27.044, "b": 4.539, "c": 4.546, "beta": 99.66}, "sites": [["La", "2a", 0, 0, 0], ["La", "4i", 0.3509, 0, 0.8354], ["Zn", "4i", 0.0954, 0, 0.4906], ["Zn", "4i", 0.2503, 0, 0.2783], ["Sn", "4i", 0.1923, 0, 0.72], ["Sn", "4i", 0.4472, 0, 0.3976]], "relaxed_in": "r²SCAN", "starting_structure": "a calculated one from the Alexandria database"}, "ground_state": {"method": "r²SCAN", "program": "dft", "energy_above_hull_meV_per_atom": 28, "magnetic_order": "none"}, "notes_on_the_results": {"notes": ["The plasma frequency is 2.72 eV at 5° from the normal to the ab plane, 2.34 at 5° from a and 2.30 along b, with a root mean square of 2.46. On their own k-mesh, these sums have 0.32 states per eV and atom at the Fermi level.", "The resistivity times λ is 31.6 × 10⁻¹⁶ Ω m² at 3° from c, 42.4 along b and 44.4 at 3° from the normal to the bc plane, with a harmonic mean of 38.6.", "The remaining notes are on the crystal's structure and ground state.", "The crystal's relaxation began in space group P-1 with 11 atoms in the primitive cell, and ended within 0.03 Å of the higher symmetry of space group C2/m."]}, "run_times": {"this_property": ["r²SCAN single point with band energies, 5 runs (11 atoms, 196 k-points): from 24 s (bands at 136 k-points) to 56 s (bands at 1,124 k-points) on 16 vCPUs (AMD EPYC), summing to 2.9 min.", "BoltzTraP2, band interpolation and Boltzmann transport, 3 runs (11 atoms, 4 bands): from 2 s (136 irreducible k-points) to 6 s (1,124 irreducible k-points) on 4 vCPUs (AMD EPYC), summing to 11 s.", "Together these used 47 vCPU-minutes."]}}